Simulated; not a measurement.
{"material": "amorphous SiO₂/largely crystalline HfO₂ with an oxide layer of 50% La and 50% Pr", "family": "dipole layers between amorphous silica and largely crystalline hafnia", "design": {"dopant": "Pr", "codopant": "La", "share": 50}, "added_cations_1e14_per_cm2": {"La": 3.63, "Pr": 3.63}, "method": "Learned potentials made this structure. NEP89 quenched the two films, and PET-MAD relaxed them, and then, with every mass set to 25 u, melted the middle of the stack at 5000 K, held it at 3200 K for 4.5 ps, cooled it to 1400 K in 9 ps and then to 100 K, and relaxed it. r²SCAN in our DFT code at 500 eV (PAW, Γ point, dipole correction) then relaxed it for up to 12 steps, towards 0.12 eV/Å. Atoms tagged 0 stayed where the potentials put them, and those tagged 2 moved as one body. The undoped stacks' and crystalline oxides' values were calculated beforehand in our DFT code, with the same PAW files. A threshold shift is the vacuum step of a blank, which is the same stack with a layer of HfO₂, less this stack's. The learned potential is poor for open 4f shells, so it melted La in place of Pr, and only the DFT relaxation tells the two apart. There Pr is trivalent, with its 4f electrons held in the core, so their levels are left out of the gap.", "check_against_measurements": "This method missed its check: for six elements, differences between mean shifts were 0.32 V off, where 0.25 was allowed and predicting no change gives 0.44. That supports a large change's direction, and not its size. The other quantities are unchecked. No measured shift was compared for Pr.", "limits": "There is no silicon channel, gate metal or fixed charge, and the layer was put at the interface by hand. The potentials have no explicit long-range electrostatics. PET-MAD's energies favour large dipoles more than r²SCAN's do, so it probably exaggerates differences between layers. The slab's free faces can set its gap. The melt's height is fixed by an assumed volume for each oxide, which the added thickness mostly repeats.", "note": "This is one small glass. Its step scatters from glass to glass by 0.6 to 1.2 V, depending on the layer, so only the mean of many is a prediction. A state's shares are as our DFT code divides it among the atoms, and another division would give other shares.", "caution": "Some of these results are doubtful; see the notes after them.", "zero_of_the_shifts": "The blank only adds HfO₂ to HfO₂, which should shift nothing, yet its vacuum step lies 0.26 ± 0.05 V from that of the stack with no layer, for an unknown cause. So the zero of these shifts is unsure by about that much, and those from the blank were mostly more negative than the measured ones.", "threshold_shift_of_all_cells_V": {"mean": -0.665, "standard_error": 0.074, "cells": 126, "mean_from_the_stack_with_no_layer": -0.4}, "r2SCAN": {"vacuum_step_hafnia_less_silica_eV": -0.874, "slab_gap_eV": 4.025, "highest_filled_state_shares": {"O": 0.9, "Si": 0.0, "Hf": 0.02, "La": 0.06, "Pr": 0.02}, "lowest_empty_state_shares": {"O": 0.58, "Si": 0.02, "Hf": 0.17, "La": 0.13, "Pr": 0.1}, "threshold_shift_V": -0.181, "largest_force_left_eV_per_angstrom": 0.806, "dopants": {"La": {"effective_coordination_number": 5.1, "oxygen_bond_angstrom": 2.396, "share_of_its_oxygens_on_Si": 0.43, "share_of_its_oxygens_on_Hf": 0.43}, "Pr": {"effective_coordination_number": 5.44, "oxygen_bond_angstrom": 2.396, "share_of_its_oxygens_on_Si": 0.26, "share_of_its_oxygens_on_Hf": 0.58}}, "Si_O_Si_bridges": 44, "oxygens_on_one_Si": 8, "O_O_bonds": 0}, "structure_from_the_learned_potentials": {"cell_angstrom": [10.5, 10.5, 29.0], "elements": "O Si O O O Si Si Si Si O O Si O O Si O O Si O O O Si O O O O O Si Si Si O O O O O Si O Si O Si O O O Si Si O O O Si Si O O Si O Si O O O O O O Si O O Si O O O O O O Si Hf O O Hf O Hf O Hf O O Hf O Hf O O O O O Hf Hf Hf O O Hf O O O Hf O Hf O Hf O O O O Hf Hf Hf Hf O Hf O O O Hf O O O O O Hf O Hf O O O O Hf O O O O Hf O O O O O Hf O O La O O O La O Pr La O O Pr La O O Pr O O O O Pr", "tags": "00010110100001111010110111100011010001011100000110011110100001100101011122221121112222111111222122112222111122111222211221212211111221112122221111111111111111111111", "positions_angstrom": [[9.705, 2.914, 5.134], [5.353, 4.503, 6.545], [2.316, 9.972, 5.659], [6.221, 3.422, 10.325], [0.91, 6.389, 7.475], [9.081, 6.197, 11.902], [5.892, 9.106, 10.914], [0.956, 6.766, 5.876], [1.443, 7.057, 11.489], [6.154, 0.969, 7.741], [7.594, 1.298, 5.572], [10.492, 2.656, 8.285], [0.578, 3.699, 7.189], [7.089, 8.5, 9.996], [4.834, 2.632, 10.744], [1.399, 7.198, 9.877], [2.489, 9.921, 9.874], [9.18, 1.547, 5.911], [5.59, 10.405, 9.992], [6.654, 5.392, 6.166], [1.134, 3.572, 11.44], [3.176, 9.276, 11.219], [1.204, 1.643, 8.662], [1.336, 1.022, 12.846], [9.392, 1.724, 14.747], [5.218, 1.897, 12.092], [9.195, 4.563, 11.863], [7.882, 5.614, 7.171], [3.874, 9.891, 6.196], [2.011, 6.292, 8.66], [0.063, 6.818, 12.314], [6.373, 6.08, 9.887], [5.508, 2.968, 6.028], [2.403, 5.802, 11.857], [10.183, 0.298, 5.561], [0.75, 9.684, 6.124], [4.953, 0.424, 5.493], [7.594, 7.1, 9.47], [9.308, 1.839, 7.509], [2.38, 4.457, 10.94], [0.135, 0.032, 10.452], [3.767, 3.75, 11.223], [0.666, 5.363, 5.052], [6.073, 1.426, 6.175], [3.725, 6.947, 6.358], [9.153, 5.271, 6.327], [5.13, 4.514, 8.166], [2.226, 4.845, 9.366], [10.054, 3.401, 11.162], [10.303, 4.247, 5.868], [4.221, 5.457, 5.9], [9.868, 3.388, 9.567], [1.167, 0.045, 9.145], [9.562, 10.23, 12.933], [6.32, 4.6, 9.249], [3.804, 10.355, 7.76], [9.546, 1.983, 11.778], [2.442, 7.147, 5.422], [4.506, 8.368, 6.121], [0.769, 9.697, 7.758], [0.193, 8.203, 5.659], [9.466, 0.111, 14.557], [0.139, 9.998, 15.451], [7.91, 7.113, 7.822], [4.909, 0.551, 8.709], [2.047, 8.418, 12.068], [7.689, 4.542, 8.392], [4.254, 1.885, 9.424], [3.37, 6.848, 7.954], [6.483, 9.491, 12.357], [8.886, 6.666, 10.352], [0.07, 0.652, 11.981], [0.926, 6.477, 23.509], [0.918, 2.475, 21.941], [0.926, 5.0, 22.125], [4.424, 1.223, 23.522], [9.648, 1.019, 19.958], [4.0, 7.403, 16.55], [2.676, 5.326, 23.941], [0.879, 2.147, 19.756], [0.797, 0.964, 17.983], [9.628, 3.942, 16.514], [6.173, 3.886, 22.415], [6.176, 0.075, 23.948], [0.922, 1.22, 23.521], [7.922, 10.254, 22.127], [7.433, 8.675, 18.127], [2.659, 3.629, 20.289], [4.316, 3.709, 18.324], [9.755, 3.629, 20.186], [6.191, 4.857, 18.624], [4.377, 2.287, 19.789], [7.924, 6.476, 23.512], [4.421, 7.724, 21.934], [0.924, 10.255, 22.12], [9.683, 4.653, 18.35], [2.673, 2.517, 23.896], [7.919, 2.476, 21.936], [4.589, 0.932, 18.168], [2.672, 10.459, 17.972], [6.176, 7.766, 23.889], [7.923, 1.225, 23.52], [4.425, 10.251, 22.132], [2.674, 3.884, 22.42], [6.178, 1.068, 20.159], [4.407, 8.838, 18.096], [2.645, 1.103, 19.744], [4.543, 6.22, 18.226], [6.174, 9.138, 22.417], [9.673, 9.141, 22.406], [6.09, 10.21, 18.665], [2.659, 4.957, 18.56], [5.945, 2.303, 14.637], [4.425, 6.471, 23.516], [2.668, 7.769, 23.886], [9.666, 2.52, 23.897], [7.92, 7.726, 21.927], [1.125, 7.701, 19.767], [2.757, 8.886, 20.294], [9.675, 5.331, 23.939], [4.423, 5.0, 22.126], [7.852, 3.45, 18.446], [9.674, 7.771, 23.876], [4.409, 7.561, 19.847], [4.421, 2.472, 21.936], [2.673, 9.137, 22.412], [1.147, 3.549, 18.199], [2.618, 5.914, 16.541], [8.14, 5.974, 18.626], [6.095, 8.913, 20.289], [7.744, 7.563, 19.78], [9.675, 0.076, 23.937], [6.174, 5.325, 23.94], [9.668, 8.438, 20.029], [2.881, 8.62, 15.528], [7.964, 2.062, 19.883], [2.669, 0.074, 23.94], [6.113, 6.375, 20.104], [7.924, 5.003, 22.124], [0.926, 7.725, 21.923], [6.171, 2.517, 23.89], [9.672, 3.888, 22.42], [6.083, 3.621, 20.27], [0.61, 6.066, 18.679], [7.151, 1.125, 12.876], [7.668, 0.841, 18.026], [2.845, 3.205, 14.773], [5.34, 6.834, 15.28], [0.902, 7.652, 15.261], [2.738, 6.37, 19.998], [4.713, 4.355, 14.966], [7.622, 2.567, 16.252], [4.456, 8.294, 10.843], [7.955, 10.125, 14.954], [0.986, 2.452, 15.965], [3.475, 1.022, 14.0], [8.059, 6.646, 13.02], [6.292, 4.479, 16.601], [9.596, 9.76, 17.768], [2.718, 0.818, 16.236], [1.337, 8.771, 18.037], [9.392, 7.666, 16.082], [3.749, 10.318, 12.225], [7.475, 7.774, 14.883]]}, "structure_after_r2SCAN": {"cell_angstrom": [10.5, 10.5, 29.0], "elements": "O Si O O O Si Si Si Si O O Si O O Si O O Si O O O Si O O O O O Si Si Si O O O O O Si O Si O Si O O O Si Si O O O Si Si O O Si O Si O O O O O O Si O O Si O O O O O O Si Hf O O Hf O Hf O Hf O O Hf O Hf O O O O O Hf Hf Hf O O Hf O O O Hf O Hf O Hf O O O O Hf Hf Hf Hf O Hf O O O Hf O O O O O Hf O Hf O O O O Hf O O O O Hf O O O O O Hf O O La O O O La O Pr La O O Pr La O O Pr O O O O Pr", "tags": "00010110100001111010110111100011010001011100000110011110100001100101011122221121112222111111222122112222111122111222211221212211111221112122221111111111111111111111", "positions_angstrom": [[9.705, 2.914, 5.134], [5.353, 4.503, 6.545], [2.316, 9.972, 5.659], [6.146, 3.462, 10.355], [0.91, 6.389, 7.475], [9.02, 6.213, 11.838], [5.886, 9.16, 10.915], [0.956, 6.766, 5.876], [1.418, 7.065, 11.474], [6.154, 0.969, 7.741], [7.594, 1.298, 5.572], [10.492, 2.656, 8.285], [0.578, 3.699, 7.189], [7.031, 8.524, 9.958], [4.736, 2.637, 10.627], [1.393, 7.206, 9.857], [2.492, 10.062, 10.006], [9.18, 1.547, 5.911], [5.569, 10.448, 9.994], [6.654, 5.392, 6.166], [0.996, 3.793, 11.501], [3.138, 9.332, 11.37], [1.204, 1.643, 8.662], [1.317, 1.15, 12.435], [9.348, 2.172, 14.369], [5.066, 1.676, 11.838], [8.974, 4.562, 11.766], [7.882, 5.614, 7.171], [3.874, 9.891, 6.196], [2.011, 6.292, 8.66], [0.047, 6.673, 12.229], [6.372, 6.092, 9.889], [5.508, 2.968, 6.028], [2.511, 5.892, 11.811], [10.183, 0.298, 5.561], [0.75, 9.684, 6.124], [4.953, 0.424, 5.493], [7.576, 7.134, 9.454], [9.308, 1.839, 7.509], [2.329, 4.519, 10.961], [-0.002, -0.054, 10.32], [3.632, 3.644, 11.268], [0.666, 5.363, 5.052], [6.073, 1.426, 6.175], [3.725, 6.947, 6.358], [9.153, 5.271, 6.327], [5.13, 4.514, 8.166], [2.24, 4.846, 9.37], [9.969, 3.495, 11.092], [10.303, 4.247, 5.868], [4.221, 5.457, 5.9], [9.903, 3.513, 9.493], [1.164, 0.04, 9.15], [9.519, 10.394, 12.888], [6.318, 4.619, 9.248], [3.804, 10.355, 7.76], [9.466, 2.014, 11.523], [2.442, 7.147, 5.422], [4.506, 8.368, 6.121], [0.769, 9.697, 7.758], [0.193, 8.203, 5.659], [9.324, 0.538, 14.429], [-0.132, 10.506, 15.495], [7.91, 7.113, 7.822], [4.909, 0.551, 8.709], [1.921, 8.455, 12.046], [7.689, 4.542, 8.392], [4.221, 1.934, 9.278], [3.37, 6.848, 7.954], [6.542, 9.609, 12.304], [8.888, 6.715, 10.29], [-0.035, 0.678, 11.792], [0.701, 6.79, 23.215], [0.692, 2.788, 21.646], [0.7, 5.313, 21.831], [4.199, 1.536, 23.227], [9.426, 1.428, 19.556], [3.918, 7.792, 16.317], [2.45, 5.639, 23.647], [0.725, 2.54, 19.419], [0.656, 1.484, 17.597], [9.427, 4.434, 16.189], [5.948, 4.199, 22.121], [5.951, 0.388, 23.653], [0.697, 1.533, 23.226], [7.697, 10.566, 21.832], [7.239, 9.133, 17.918], [2.416, 3.933, 19.987], [4.13, 4.091, 18.096], [9.553, 4.025, 19.877], [6.005, 5.236, 18.351], [4.132, 2.599, 19.487], [7.699, 6.789, 23.217], [4.195, 8.036, 21.639], [0.699, 10.568, 21.825], [9.483, 5.075, 18.047], [2.447, 2.83, 23.601], [7.694, 2.789, 21.641], [4.363, 1.306, 17.81], [2.46, 10.839, 17.406], [5.951, 8.079, 23.594], [7.698, 1.537, 23.225], [4.2, 10.564, 21.838], [2.449, 4.197, 22.125], [5.938, 1.429, 19.88], [4.25, 9.212, 17.872], [2.433, 1.407, 19.351], [4.386, 6.617, 17.948], [5.948, 9.451, 22.122], [9.448, 9.454, 22.111], [5.854, 10.598, 18.391], [2.519, 5.321, 18.215], [5.981, 3.009, 14.046], [4.199, 6.784, 23.222], [2.442, 8.082, 23.592], [9.441, 2.833, 23.603], [7.694, 8.039, 21.632], [0.881, 8.077, 19.492], [2.525, 9.179, 20.035], [9.45, 5.644, 23.645], [4.198, 5.313, 21.832], [7.662, 3.886, 18.112], [9.449, 8.084, 23.582], [4.188, 7.928, 19.579], [4.195, 2.785, 21.642], [2.447, 9.45, 22.117], [0.944, 4.021, 17.881], [2.546, 6.277, 16.263], [7.941, 6.375, 18.364], [5.851, 9.27, 20.021], [7.518, 7.949, 19.503], [9.45, 0.389, 23.643], [5.949, 5.637, 23.645], [9.432, 8.829, 19.813], [2.566, 9.18, 15.898], [7.711, 2.486, 19.55], [2.444, 0.387, 23.646], [5.902, 6.73, 19.832], [7.698, 5.316, 21.83], [0.701, 8.038, 21.628], [5.946, 2.83, 23.596], [9.447, 4.201, 22.126], [5.918, 3.953, 19.969], [0.349, 6.603, 18.141], [7.143, 1.511, 12.61], [7.38, 1.325, 17.713], [2.682, 3.785, 14.41], [5.14, 7.362, 14.859], [0.584, 7.943, 15.758], [2.482, 6.706, 19.636], [4.603, 4.921, 14.488], [7.46, 3.075, 15.885], [4.429, 8.386, 10.899], [7.725, 10.76, 14.702], [0.823, 2.982, 15.644], [3.306, 1.578, 13.606], [7.965, 6.744, 12.878], [6.004, 4.88, 16.303], [9.322, 10.346, 17.696], [2.58, 1.41, 15.796], [0.967, 9.262, 17.868], [8.947, 8.19, 15.787], [3.694, 10.112, 12.615], [7.217, 8.341, 14.328]]}, "notes_on_the_results": {"known_limit": "Where our DFT code holds a lanthanide's 4f shell in the core, it uses pslibrary's PAW files with an added f projector. That projector was set by agreement with VASP, so a repeat in VASP isn't wholly independent. "}, "run_times": ["melt and quench of 2 cells with the learned potential PET-MAD, 64 runs (164 atoms): 2,612 to 6,873 s each on 4 vCPUs (AMD EPYC, Intel Xeon).", "r²SCAN relaxation in our DFT code, 126 runs (164 atoms): 172 to 1,145 s each on 16 vCPUs (AMD EPYC, Intel Xeon).", "HSE06 single point in our DFT code, 4 runs (164 atoms): 485 to 807 s each on 16 vCPUs (AMD EPYC, Intel Xeon)."]}